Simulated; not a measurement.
{"formula": "K2SnBr6", "space_group": "Fm-3m", "property": "band gap", "method": {"name": "HSE06, without phonons or spin–orbit coupling, but for the values that name the coupling", "program": "dft", "known_error": "In our tests on 31 oxides and halides of Zn, Cd, Ga, In, Ge, Sn or Sb, HSE06's gap was nearly always narrower than the measured one, by 0.55 eV on average."}, "notes": ["The change that spin–orbit coupling makes to the gap is from HSE06 made self-consistent with it.", "The remaining notes are on the crystal's structure and ground state.", "A real form can lie above another if it is made at high pressure or temperature. DFT can also misrank two forms, as r²SCAN puts rutile above anatase, and hcp Co above bcc."], "caution": "The crystal's structure or ground state is in some doubt; see the notes after the results.", "structure": {"cell": {"a": 10.495}, "sites": [["K", "8c", 0.25, 0.25, 0.25], ["Sn", "4a", 0, 0, 0], ["Br", "24e", 0.2484, 0, 0]], "relaxed_in": "r²SCAN+rVV10", "starting_structure": "a calculated one from the Materials Project"}, "values": {"band_gap_eV": 2.16, "gap_type": "direct", "valence_top_at": "Γ", "conduction_bottom_at": "Γ", "least_direct_gap_eV": 2.16, "band_gap_with_spin_orbit_eV": 2.05, "least_direct_gap_with_spin_orbit_eV": 2.05}, "ground_state": {"method": "r²SCAN+rVV10", "program": "dft", "energy_above_hull_meV_per_atom": 16, "band_gap_eV": 1.49, "band_gap_with_spin_orbit_eV": 1.4, "magnetic_order": "none"}, "notes_on_the_results": {"notes": ["The remaining notes are on the crystal's structure and ground state.", "The crystal lies 16 meV per atom above another structure of this formula, one from the Materials Project in space group P2_1/c."]}, "run_times": {"this_property": ["HSE06 single point, 2 runs (9 atoms): 6 s (16 k-points) and 11 s (4×4×4 k-mesh) on 16 vCPUs (AMD EPYC).", "HSE06+SOC single point (9 atoms, 16 k-points): 22 s on 16 vCPUs (AMD EPYC).", "Together these used 10 vCPU-minutes."]}}